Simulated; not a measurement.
{"formula": "Zn2SeS", "space_group": "P-4m2", "property": "infrared spectrum", "method": {"name": "r²SCAN, from the harmonic vibrations at Γ and the Born charges", "program": "dft", "known_error": "In our tests of r²SCAN on 200 measured infrared and Raman lines of 41 crystals, half of the frequencies were within 1.6% and nine in ten within 7%, soft ones worst, but no intensity was compared with a measurement."}, "notes": ["By symmetry, the optical modes are A1, seen in Raman spectra alone; and 2B2 + 3E, seen in both Raman and infrared spectra.", "The lines are at their harmonic, transverse frequencies. Stability away from Γ wasn't calculated. Intensities are areas, averaged over directions and for a mole of the formula as it's written. A relative one has the largest as 100, and is null where symmetry forbids the line. Brackets give the direction of the field that is absorbed. Only the main shares of the kinetic energy are given. A line with no motion named may still stretch bonds.", "The remaining notes are on the crystal's structure and ground state.", "The gap in r²SCAN is typically 20 to 30% too narrow, by our tests."], "caution": "Some of these results are doubtful; see the notes after them.", "values": {"infrared_active_lines": 5, "strongest_line_cm-1": 280, "its_intensity_km_per_mol": 337, "total_intensity_km_per_mol": 921, "highest_polar_longitudinal_frequency_cm-1": 321, "lines": [{"frequency_cm-1": 82, "symmetry": "E (⊥ c)", "relative_intensity": 0, "raman_active": true, "kinetic_energy": "Zn 75%, Se 15%"}, {"frequency_cm-1": 205, "symmetry": "A1", "relative_intensity": null, "raman_active": true, "kinetic_energy": "Zn 100%"}, {"frequency_cm-1": 210, "symmetry": "B2 (∥ c)", "relative_intensity": 43, "raman_active": true, "kinetic_energy": "Se 63%, Zn 37%", "motion": "stretches Zn–Se"}, {"frequency_cm-1": 214, "symmetry": "E (⊥ c)", "relative_intensity": 84, "raman_active": true, "kinetic_energy": "Se 50%, Zn 50%", "motion": "stretches Zn–Se"}, {"frequency_cm-1": 280, "symmetry": "E (⊥ c)", "relative_intensity": 100, "raman_active": true, "kinetic_energy": "S 76%, Zn 21%", "motion": "stretches Zn–S"}, {"frequency_cm-1": 286, "symmetry": "B2 (∥ c)", "relative_intensity": 47, "raman_active": true, "kinetic_energy": "S 87%", "motion": "stretches Zn–S"}]}, "structure": {"cell": {"a": 3.908, "c": 5.526}, "sites": [["Zn", "2g", 0, 0.5, 0.2629], ["Se", "1a", 0, 0, 0], ["S", "1c", 0.5, 0.5, 0.5]], "relaxed_in": "r²SCAN", "starting_structure": "a calculated one from the Materials Project"}, "ground_state": {"method": "r²SCAN", "program": "dft", "energy_above_hull_meV_per_atom": 10, "magnetic_order": "none"}, "notes_on_the_results": {"notes": ["The second strongest line, at 214 cm⁻¹, is 84% as strong as the strongest, so a small error could make them change places.", "The Born charges, as means over directions and each element's atoms, are 2.02 for Zn, −1.90 for Se and −2.15 for S.", "The remaining notes are on the crystal's structure and ground state.", "Learned potentials relaxed some other structures of this formula and put them higher, and DFT didn't calculate them, so one may still be lower."]}, "run_times": {"this_property": ["r²SCAN DFPT Γ-point phonons, permittivity and Born charges with their ground state (4 atoms, 245 k-points, 800-point k-mesh for the field's response in a reduced basis): 2.5 min on 4 vCPUs (Intel Xeon)."]}}